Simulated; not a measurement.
{"title": "Na dissolved in Al", "series": ["Guests in Al, on the host's site", "Na in elemental metals, on the host's site"], "method": "Plane-wave PAW DFT in our DFT code, in a neutral periodic cell of the ideal crystal, of fixed size, at 0 K, with no zero-point energy or spin–orbit coupling. The learned potential PET-MAD-S 1.6 proposed starting structures, and gives none of the values. r²SCAN relaxed them with quicker settings: a 2×2×2 k-mesh, a smearing of 0.2 eV, coarser grids, larger cores for a host's late metals, and plane waves that fade out around 390 eV. r²SCAN's energies are single points at those structures, on a 9×9×9 mesh (interpolated from a coarser one) with that cutoff at 390 eV and a search for lower electronic and magnetic states, and are extrapolated from a smearing of 0.1 eV to none. PBEsol, RPBE and optB86b-vdW gave single points on the coarse mesh, with spin only where r²SCAN has moments and with those structures stretched to each one's own lattice, and take r²SCAN's correction for the mesh.", "definitions": "A solution energy is that of putting one guest atom in the crystal, and is positive where that costs energy. The guest comes from body-centred cubic Na. A removed host atom joins the host. A relaxation volume is by how much the defect would swell a free crystal, from the cell's pressure. The strain energy is roughly what that swelling would take off the solution energy, and hasn't been taken off. A route's highest saddle includes the making of any vacancy, and so is its activation energy in equilibrium, along its easiest direction. Routes and sites that aren't listed aren't compared, and may be lower.", "known_errors": "These solution energies haven't been checked against measurements. In metals, solutes' activation energies by vacancies were on average 6% off the measured ones, and their differences 74%. That misses our mark for the differences. In tests, a final mesh 1.6 times as dense moved 9 solution energies by 0.03 eV on average (0.9% of their size, and 0.06 eV at most). Cells of twice the size moved 15 solution energies by 0.05 eV on average (1.4% of their size, and 0.19 eV at most). VASP in our DFT code's place moved 9 solution energies by 0.01 eV on average (0.3% of their size, and 0.03 eV at most).", "host": {"name": "Al", "structure": "face-centred cubic", "space_group": "Fm-3m (225)", "r²SCAN lattice constants, Å": [3.995, 3.995, 3.995], "r²SCAN bulk modulus, GPa": 91, "supercell": "108 sites, at least 11.98 Å from their images"}, "sites": {"on the Al site": {"solution energy, eV": {"r²SCAN": 1.11, "PBEsol": 0.98, "RPBE": 1.01, "optB86b-vdW": 0.82}, "agreement": "r²SCAN, PBEsol, RPBE and optB86b-vdW put it from 0.82 to 1.11 eV, a spread of 26% of r²SCAN's value.", "in r²SCAN": {"guest's nearest atoms' distances, Å": {"Al": [2.89, 2.89, 2.89, 2.89, 2.89, 2.89, 2.89, 2.89, 2.89, 2.89, 2.89, 2.89]}, "guest's moment, μB": 0.0, "relaxation volume, Å³": 9.5, "those distances in the perfect crystal, Å": {"Al": [2.82, 2.82, 2.82, 2.82, 2.82, 2.82, 2.82, 2.82, 2.82, 2.82, 2.82, 2.82]}, "guest's distance from the site, Å": 0.0, "largest move of a host atom, Å": 0.07, "strain energy of the fixed cell, eV": 0.02, "atoms around the guest (x y z from it, Å)": "Al -2.05 0.00 2.05; Al -2.05 0.00 -2.05; Al 2.05 2.05 0.00; Al -2.05 -2.05 0.00; Al -2.05 2.05 0.00; Al 2.05 0.00 -2.05; Al 0.00 -2.05 2.05; Al 2.05 0.00 2.05; Al 0.00 2.05 -2.05; Al 0.00 -2.05 -2.05; Al 2.05 -2.05 0.00; Al 0.00 2.05 2.05"}}}, "compared": {"each route's highest saddle over the guest on its lowest site, eV": {"by vacancies": {"r²SCAN": 1.32, "PBEsol": 1.22, "RPBE": 1.04, "optB86b-vdW": 1.01}}}, "run_times": ["r²SCAN relaxation of the perfect supercell, in our DFT code (108 atoms): 19 s on 16 vCPUs (AMD EPYC).", "r²SCAN single points at the full cutoff, on the fine mesh with a search for lower electronic states, and on the coarse mesh, in our DFT code, 2 runs (108 atoms): 17 to 22 s each on one H100.", "single points in PBEsol, RPBE, optB86b-vdW, in our DFT code, 2 runs (108 atoms): 7 to 15 s each on one H100.", "relaxations of a reference crystal or molecule in each functional, in our DFT code, 4 runs (1 to 2 atoms): 5 to 22 s each on 8 vCPUs (AMD EPYC, Intel Xeon).", "a search for single sites' forms with the learned potential PET-MAD-S 1.6, which only proposes structures (108 atoms): 95 s on 4 vCPUs (AMD EPYC).", "r²SCAN relaxations of one site, in our DFT code (108 atoms): 23 s on 8 vCPUs (AMD EPYC 9755)."]}